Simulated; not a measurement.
{"step": "MoF6* + SiH3* → MoF5* + SiH3F*", "face": "Mo₅Si₃(110)", "about": "Part of a network of reactions for the thermal atomic layer deposition of Mo5Si3 on itself. The slab was cut from the crystal at rev-vdW-DF2's lattice (a = 9.661, c = 4.905 Å), and is 6.8 Å thick, with its lowest 39% of atoms held and Si outermost. In rev-vdW-DF2 it had the lowest surface energy of 18 endings of 3 low-index faces that aren't polar, each in its smallest cell, at chemical potentials midway between those of the film's equilibria with its two neighbouring solids. In rev-vdW-DF2's tests of this slab with Cl, CO and an adatom, a finer k-mesh than the energies' moved an energy of adsorption by up to 0.01 eV (0.7%), a wider cell (where the site was the same) by 0.010 eV (0.5%), and more held layers by 0.11 eV (5.8%), where the percentages are of those energies' mean size.", "method": "Plane-wave PAW DFT in our DFT code. rev-vdW-DF2 made the structures and vibrations, from starts that learned potentials proposed, and r²SCAN+rVV10, optB88-vdW and RPBE are single points on those structures. optB88-vdW is close kin to rev-vdW-DF2, so their agreement shows little, and RPBE has no dispersion, so it binds large fragments too weakly. A star marks what is adsorbed. Each fragment is alone in its cell on a clean face, where a film that grows is crowded and rough. Energies are electronic, with no zero-point energy unless they say so. The slab is Mo30Si24, with its lowest 21 atoms held, in a cell of 1.01 nm² by 25 Å, with a dipole correction. Its k-mesh is 2×2 shifted for structures and 3×3 for energies, which are extrapolated from a Gaussian smearing of 0.2 eV. Each energy had a search for lower electronic states. rev-vdW-DF2's also tested for a magnet, and the other methods have spin only where it found one. Wavenumbers are with the slab held still, so by the reduced mass the stretch of a bond to one of its atoms is too low, by up to about half where that atom is much the lighter. Reactants and products are each at their lowest found, and apart, from runs that aren't among those timed here. For a metal complex that any cycle doses, a whole silane, H2, O2, O3 and N2O, that is only among the forms in which it lands from the gas. Atoms count as bonded within 1.22 times the sum of their covalent radii plus 0.1 Å, and hollows of different stacking aren't told apart.", "search": "The learned potential PET-MAD began 36 scans and 80 guesses with the bonds half made, and refined the lowest, which it also tried at 24 other places. Another learned potential climbed from 32 copies of the lowest tops. DFT tried 2 of the lowest paths, and a lower one may exist. Moves between sites and conformers are taken to be faster than the step. One calculator jumped between all these structures, which is the likely cause of any warning on its trajectory's energy.", "known_errors": ["Against 15 barriers of small molecules on Ru, Rh, Ir and NiAl, derived from measurements (three are those of functionals that match molecular beams, one of them RPBE), the mean absolute error was 0.41 eV (46% of the mean size) in rev-vdW-DF2, 0.50 (55%) in r²SCAN+rVV10, 0.35 (39%) in optB88-vdW and 0.16 (18%) in RPBE. On average rev-vdW-DF2 put the 7 from the gas 0.56 eV (77%) too low, the 5 splittings on the surface 0.29 eV (31%) too low and the 3 recombinations 0.28 eV (22%) too high. In rev-vdW-DF2, 29 differences between them of over 0.2 eV (0.87 on average) were 58% off, and 86% had the right sign. So rev-vdW-DF2 missed our pass mark (0.2 eV and 25%, with differences under 50% off and 85% right in sign). RPBE met it. Trends between faces are barely tested. No measured case had a halogen, a precursor or a large ligand, or was on Mo or a silicide.", "In all 26 whole reactions that were checked against tabulated enthalpies (of metal halides, carbonyls and RuO₄), all four methods put the way from the gaseous precursor to the film too far uphill, by a mean 1.6 to 1.9 eV a molecule (47% to 57% of the mean size). Their spread doesn't show this error, and how it's shared among the steps is unknown.", "A random 162 steps were searched again on PET-MAD alone, about three times as hard and from another seed. In rev-vdW-DF2 its top was over 0.1 eV lower (about 14% of a typical barrier) in 24, and that much higher in 11. Only 10 of the lower ones were converged saddles that lead to the products, and those were at most 0.5 eV lower.", "As a test of the program alone, VASP made r²SCAN+rVV10 single points on the same structures for 1099 steps of smaller fragments without spin. Its barriers differed from our DFT code's by a mean 0.004 eV (0.6% of their mean size), and by at most 0.03."], "outcome": "The top is a saddle that was converged on DFT's forces, with a negative curvature along its mode. DFT relaxations from its two sides gave the structures before and after it. Those could stop at 0.05 eV/Å, so either may be a shelf and no true minimum.", "top_above_the_reactants_eV": {"r²SCAN+rVV10": 1.7, "optB88-vdW": 1.67, "RPBE": 1.47}, "reaction_energy_eV": {"rev-vdW-DF2": -1.29, "r²SCAN+rVV10": -1.1, "optB88-vdW": -1.16, "RPBE": -0.71, "range": "0.58 eV, 54% of their mean size (0.19 eV without RPBE)", "signs": "agree"}, "rates": {"about": "By transition-state theory, at kT/h over the highest in free energy of the top and the two sides, with no tunnelling, diffusion or count of equivalent paths. Where two fragments meet, a constant is per site, and is to be multiplied by both coverages. The adsorbate's atoms vibrate harmonically on a rigid slab, with imaginary modes and those under 50 cm⁻¹ raised to that, which understates the entropy of what is loosely bound.", "°C": [200, 300, 400], "forward": {"rev-vdW-DF2_zero_point_change_to_the_top_eV": -0.06, "rev-vdW-DF2_prefactor_over_the_top_at_300_°C_per_s": "1.8e+13", "log10_rate_constant_per_s": {"rev-vdW-DF2": [-3.2, -0.3, 1.7], "r²SCAN+rVV10": [-4.2, -1.2, 1.0], "optB88-vdW": [-3.9, -0.9, 1.3], "RPBE": [-1.7, 0.9, 2.8], "range": [2.5, 2.1, 1.8], "range_without_RPBE": [1.0, 0.9, 0.7]}}, "backward": {"rev-vdW-DF2_zero_point_change_to_the_top_eV": -0.1, "rev-vdW-DF2_prefactor_over_the_top_at_300_°C_per_s": "3.3e+14", "log10_rate_constant_per_s": {"rev-vdW-DF2": [-15.4, -10.1, -6.3], "r²SCAN+rVV10": [-14.4, -9.3, -5.6], "optB88-vdW": [-14.7, -9.5, -5.8], "RPBE": [-7.8, -3.8, -1.0], "range": [7.6, 6.3, 5.3], "range_without_RPBE": [1.0, 0.8, 0.7]}}}, "in_rev-vdW-DF2": {"apart": {"MoF6*": "F to 1 Si (×2); F to 1 Mo", "SiH3*": "Si to 2 Mo; H to 1 Mo", "MoF5*": "Mo to 1 Mo and 2 Si; F to 1 Mo; F to 1 Si (×2)", "SiH3F*": "Si to 2 Mo; H to 1 Mo (×2)"}, "along_the_path": {"before": {"eV_against_the_top_on_the_structures_mesh": -1.14, "parting_Mo1–F2_Å": 2.17, "forming_F2–Si8_Å": 3.99, "bonded": "F to 2 Mo; F to 1 Si; Si to 2 Mo and 1 Si; H to 1 Mo (×2)"}, "top": {"eV_against_the_top_on_the_structures_mesh": 0.0, "parting_Mo1–F2_Å": 3.65, "forming_F2–Si8_Å": 3.02, "bonded": "F to 2 Mo and 1 Si; F to 1 Si; Si to 2 Mo and 1 Si; H to 1 Mo (×2)"}, "after": {"eV_against_the_top_on_the_structures_mesh": -1.33, "parting_Mo1–F2_Å": 4.23, "forming_F2–Si8_Å": 1.62, "bonded": "F to 1 Si; Si to 2 Mo; H to 1 Mo and 1 Si; H to 1 Mo"}}, "at_the_top": {"bonds_to_the_slab_Å": {"F2–Si(s)": [1.84], "F2–Mo(s)": [2.45, 2.46], "F7–Si(s)": [1.74], "Si8–Mo(s)": [2.41, 2.44], "Si8–Si(s)": [2.62], "H9–Mo(s)": [1.8], "H10–Mo(s)": [1.84]}, "own_bonds_Å": {"Mo1–F3": 1.85, "Mo1–F4": 1.87, "Mo1–F5": 1.87, "Mo1–F6": 1.89, "Mo1–F7": 2.25, "Si8–H9": 1.73, "Si8–H10": 1.67, "Si8–H11": 1.49}, "bader_charge_e": -1.89, "bader_charges_e": {"Mo1": 2.38, "F2": -0.85, "F3": -0.57, "F4": -0.62, "F5": -0.62, "F6": -0.6, "F7": -0.86, "Si8": 1.41}, "work_function_eV": {"clean": 4.92, "with_it": 5.39}, "d_band_centre_of_the_bonded_atoms_when_clean_eV": -0.32, "moment_of_the_cell_μB": 1.93, "largest_move_of_a_slab_atom_Å": 0.26, "wavenumbers_cm-1": "69i 17 21 34 57 72 93 127 140 151 154 158 180 184 185 187 271 322 325 423 457 562 595 598 620 636 649 682 895 1146 1478 1573 2187", "structure_Å": "Mo1 0.00 0.00 3.22; F2 -0.24 2.36 0.44; F3 0.12 -1.37 4.46; F4 -1.70 0.66 2.81; F5 1.47 0.29 2.10; F6 0.41 1.45 4.36; F7 -0.47 -1.72 1.85; Si8 -2.40 4.40 1.02; H9 -2.36 6.12 0.94; H10 -4.05 4.15 0.96; H11 -2.04 4.07 2.42; Si(s) -1.13 3.19 -0.94; Mo(s) 1.70 2.40 -1.06; Mo(s) -0.18 0.42 -1.05; Si(s) -0.66 -1.79 0.12; Mo(s) -1.88 5.90 -0.79; Mo(s) -3.86 3.74 -0.83"}}, "notes": ["MoF6* is taken as it lands from the gas, with no full bond from its Mo to the slab. A form with one may be much lower, and may be the one in which it lands on another face.", "Past the top further bonds part, to give MoF5* + SiH2F* + H*, so the path doesn't end at the equation's products, and any backward rate follows only from detailed balance."], "run_times": ["a search for a fragment's poses with the learned potential PET-MAD (61 atoms): 691 s on 16 vCPUs (AMD EPYC).", "a search for a step's saddles with the learned potential PET-MAD (65 atoms): 3,313 s on 16 vCPUs (Intel Xeon).", "rev-vdW-DF2 search for a saddle and its ends in our DFT code, with the learned potential PET-MAD choosing the steps, 2 runs (65 atoms): 1,008 to 3,192 s each on 16 vCPUs (AMD EPYC, Intel Xeon).", "rev-vdW-DF2 relaxation of a slab in our DFT code (54 atoms): 20 s on 16 vCPUs (AMD EPYC).", "rev-vdW-DF2 single point on a slab in our DFT code, with a search for lower electronic states, 3 runs (54 to 65 atoms): 17 to 274 s each on 16 vCPUs (AMD EPYC, Intel Xeon).", "r²SCAN+rVV10 single point on a slab in our DFT code, with a search for lower electronic states, 2 runs (54 to 65 atoms): 51 to 210 s each on 16 vCPUs (AMD EPYC).", "optB88-vdW single point on a slab in our DFT code, with a search for lower electronic states, 2 runs (54 to 65 atoms): 41 to 400 s each on 16 vCPUs (AMD EPYC, Intel Xeon).", "RPBE single point on a slab in our DFT code, with a search for lower electronic states, 2 runs (54 to 65 atoms): 41 to 188 s each on 16 vCPUs (Intel Xeon).", "searches for saddles and their ends with a learned potential, and not DFT (65 atoms): 38 s on one shared H100.", "rev-vdW-DF2 force constants of an adsorbate by finite differences in our DFT code, 2 runs (65 atoms): 439 to 602 s each on 16 vCPUs (AMD EPYC, Intel Xeon)."]}